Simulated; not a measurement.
{"formula": "Fr2KMoCl6", "space_group": "Fm-3m", "property": "altermagnetism and spin splitting", "method": {"name": "r²SCAN+U+rVV10 (U = 2.7 eV on Mo)", "program": "dft", "known_error": "Its classing of a given order agreed with a second analysis for all 137 antiferromagnets in our tests, so it is as sure as the calculated order and structure."}, "notes": ["The values leave out spin–orbit coupling.", "The remaining notes are on the crystal's structure and ground state.", "Nearly all the compounds of Fr from which the hull is built are copies of like elements' compounds, so a missing competing phase is likelier than usual.", "r²SCAN+U+rVV10 can choose the wrong magnetic order, or give one to a crystal that really has none."], "caution": "The crystal's structure or ground state is in some doubt; see the notes after the results.", "structure": {"cell": {"a": 10.8}, "sites": [["Fr", "8c", 0.25, 0.25, 0.25], ["K", "4a", 0, 0, 0], ["Mo", "4b", 0.5, 0.5, 0.5], ["Cl", "24e", 0.2717, 0, 0]], "relaxed_in": "r²SCAN+U+rVV10 (U = 2.7 eV on Mo)", "starting_structure": "a guess, made by putting other elements into another crystal's structure, with its cell estimated from like compounds, by learned potentials and a fit to DFT's volumes"}, "values": {"is_altermagnet": false, "largest_spin_moment_within_a_sphere_μB": 2.14}, "ground_state": {"method": "r²SCAN+U+rVV10", "program": "dft", "energy_above_hull_meV_per_atom": 0, "magnetic_order": "antiferromagnetic"}, "notes_on_the_results": {"notes": ["In the calculated order, spins are opposed in 2/3 of the Mo–Mo pairs at 7.64 Å and in none at 10.80 Å. The real crystal's pattern can be another.", "It isn't an altermagnet, since a translation takes one spin's atoms to the other's, which makes the two spins' bands the same at every k-point. None of the orders that were searched is one.", "The remaining notes are on the crystal's structure and ground state.", "The spins lie 7.6 Å or more apart and hardly couple, so they would be paramagnetic at all but the lowest temperatures.", "The gap in r²SCAN+U+rVV10 may be too narrow, but a U on Mo or W can also open a gap in a crystal that is really a metal."]}}